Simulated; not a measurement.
{"formula": "MoFe4Rh", "space_group": "F-43m", "property": "magnetic ground state among collinear orders", "method": {"name": "r²SCAN", "program": "dft", "known_error": "On metals of V to Ni other than oxides and halides in our tests, it told rightly whether a magnet has a net moment or is an antiferromagnet in 82 of 96, made strong magnets' net moments 14% too large on average, and gave moments to 13 of 22 that have no magnetic order. Its competing phases and elements may have used any of our builds. Put on one zero, their energies agreed within 0.13 meV per atom in nine of ten, but about one magnetic run in fifty ended in another state."}, "notes": ["The moments are spins alone, and a site's is that within a sphere whose radius is about 0.4 of its atom's shortest bond.", "Moments that are too large can reverse the polarisation's sign, as they do in iron.", "r²SCAN puts the magnetic metals Cr, Fe and Co too low in energy beside many of their compounds, so one that has been made can seem unstable, most of all where that element is among its competing phases.", "In our tests r²SCAN made most magnetic metals' net moments too large, a few by over half. A weak moment can be several times too large, and even a large one may not be real."], "caution": "Some of these results are doubtful; see the notes after them.", "structure": {"cell": {"a": 6.713}, "sites": [["Mo", "4a", 0, 0, 0], ["Fe", "16e", 0.6254, 0.6254, 0.6254], ["Rh", "4c", 0.25, 0.25, 0.25]], "relaxed_in": "r²SCAN", "starting_structure": "a calculated one from the Alexandria database"}, "values": {"magnetic_order": "ferrimagnetic", "kind_of_order_is_decided_in_this_method": true, "net_moment_μB_per_formula_unit": 9.06, "magnetisation_T": 1.4, "site_moments_μB": {"Mo": -1.15, "Fe": 2.58, "Rh": 0.5}, "spin_polarisation_at_fermi_level_percent": -47, "list_of_orders": [{"order": "the ground state's order (spins opposed in none of the Fe–Fe pairs at 2.37 Å and all of the Fe–Mo pairs at 2.78 Å)", "energy_meV_per_magnetic_atom": 0}, {"order": "spins opposed in 1/4 of the Fe–Fe pairs at 2.37 Å and 3/4 of the Fe–Mo pairs at 2.78 Å (0.6 μB on Mo)", "energy_meV_per_magnetic_atom": 129}, {"order": "spins opposed in 1/4 of the Fe–Fe pairs at 2.37 Å and half of the Fe–Mo pairs at 2.78 Å (0.2 μB on Mo)", "energy_meV_per_magnetic_atom": 170}]}, "ground_state": {"method": "r²SCAN", "program": "dft", "energy_above_hull_meV_per_atom": 173}, "notes_on_the_results": {"notes": ["By their coarse meshes of k-points, the list's energies can be several meV off.", "The polarisation is averaged over about 0.1 eV, and is negative since it favours the minority spin.", "This is the lowest state found from 13 collinear starts. The list's distances and energies, per Fe, are from rougher runs with fewer k-points, on the structure relaxed from parallel spins. Some spins of a parallel start turned over by themselves, so there is no relaxed parallel state to compare with. The list leaves out further states, from +185 up."]}}